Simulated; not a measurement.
{"material": "amorphous SiO₂/largely crystalline HfO₂ with an oxide layer of 50% Nb and 50% W", "family": "dipole layers between amorphous silica and largely crystalline hafnia", "design": {"dopant": "W", "codopant": "Nb", "share": 50}, "added_cations_1e14_per_cm2": {"Nb": 3.63, "W": 3.63}, "method": "Learned potentials made this structure. NEP89 quenched the two films, and PET-MAD relaxed them, and then, with every mass set to 25 u, melted the middle of the stack at 5000 K, held it at 3200 K for 4.5 ps, cooled it to 1400 K in 9 ps and then to 100 K, and relaxed it. r²SCAN at 500 eV (PAW, Γ point, dipole correction) then relaxed it for up to 12 steps, towards 0.12 eV/Å. Atoms tagged 0 stayed where the potentials put them, and those tagged 2 moved as one body. The undoped stacks' and crystalline oxides' values were calculated beforehand in the DFT code, with the same PAW files. A threshold shift is the vacuum step of a blank, which is the same stack with a layer of HfO₂, less this stack's.", "check_against_measurements": "This method missed its check: for six elements, differences between mean shifts were 0.32 V off, where 0.25 was allowed and predicting no change gives 0.44. That supports a large change's direction, and not its size. The other quantities are unchecked. No measured shift was compared for Nb. No measured shift was compared for W.", "limits": "There is no silicon channel, gate metal or fixed charge, and the layer was put at the interface by hand. The potentials have no explicit long-range electrostatics. PET-MAD's energies favour large dipoles more than r²SCAN's do, so it probably exaggerates differences between layers. The slab's free faces can set its gap. The melt's height is fixed by an assumed volume for each oxide, which the added thickness mostly repeats.", "note": "This is one small glass. Its step scatters from glass to glass by 0.6 to 1.2 V, depending on the layer, so only the mean of many is a prediction. A state's shares are as the DFT code divides it among the atoms, and another division would give other shares.", "zero_of_the_shifts": "The blank only adds HfO₂ to HfO₂, which should shift nothing, yet its vacuum step lies 0.26 ± 0.05 V from that of the stack with no layer, for an unknown cause. So the zero of these shifts is unsure by about that much, and those from the blank were mostly more negative than the measured ones. This layer's mean shift is negative from the blank and positive from the stack with no layer, so the calculation doesn't show which way it moves a threshold.", "threshold_shift_of_all_cells_V": {"mean": -0.251, "standard_error": 0.067, "cells": 125, "mean_from_the_stack_with_no_layer": 0.015}, "r2SCAN": {"vacuum_step_hafnia_less_silica_eV": -0.704, "slab_gap_eV": 2.392, "highest_filled_state_shares": {"O": 0.96, "Si": 0.0, "Hf": 0.04, "Nb": 0.0, "W": 0.0}, "lowest_empty_state_shares": {"O": 0.36, "Si": 0.01, "Hf": 0.02, "Nb": 0.07, "W": 0.54}, "threshold_shift_V": -0.262, "largest_force_left_eV_per_angstrom": 0.091, "dopants": {"Nb": {"effective_coordination_number": 4.48, "oxygen_bond_angstrom": 1.896, "share_of_its_oxygens_on_Si": 0.22, "share_of_its_oxygens_on_Hf": 0.44}, "W": {"effective_coordination_number": 4.46, "oxygen_bond_angstrom": 1.826, "share_of_its_oxygens_on_Si": 0.32, "share_of_its_oxygens_on_Hf": 0.21}}, "Si_O_Si_bridges": 42, "oxygens_on_one_Si": 12, "O_O_bonds": 0}, "HSE06_on_that_structure": {"vacuum_step_hafnia_less_silica_eV": -0.745, "slab_gap_eV": 3.427}, "structure_from_the_learned_potentials": {"cell_angstrom": [10.5, 10.5, 30.0], "elements": "O Si Si Si O O O Si O O O O O O O Si O O Si Si O O Si O O Si O O Si O Si O Si O Si O O O Si O O O O O Si Si O O O Si O O O O Si O O Si O O O O O Si O Si O Si Si Si O O O O Hf O O O Hf Hf O Hf O Hf Hf O O Hf O O O O Hf O O O O Hf Hf O O O Hf O O Hf O O O O Hf O Hf Hf O O Hf Hf Hf O O O O O O O O O Hf O O Hf Hf Hf Hf O O O O Hf O O O O O O Nb O O W Nb Nb O O W O O O O O O O O O O O Nb O O W O O O W", "tags": "000101011001010100111011011100010111100000010000100101010111101011000101121212111112222212121112122222221121222112121211212212111121221211222111111111111111111111111111111111", "positions_angstrom": [[7.743, 0.365, 5.481], [9.655, 6.299, 8.1], [7.18, 1.645, 6.356], [8.483, 6.64, 11.124], [1.966, 5.513, 5.683], [2.602, 4.293, 9.458], [10.245, 7.582, 7.315], [1.982, 8.562, 10.0], [0.993, 9.737, 10.613], [6.762, 8.245, 5.287], [7.498, 1.3, 7.934], [8.64, 1.112, 15.332], [8.402, 5.485, 7.449], [7.215, 6.716, 13.962], [0.429, 5.288, 8.022], [8.943, 1.596, 11.494], [3.124, 0.401, 6.708], [3.268, 7.054, 7.445], [10.233, 0.985, 15.594], [1.937, 5.404, 10.448], [4.768, 6.547, 9.614], [9.973, 4.476, 5.73], [4.147, 6.994, 11.057], [8.78, 8.673, 14.822], [5.882, 6.712, 7.274], [0.958, 3.014, 11.92], [7.81, 8.111, 11.398], [7.142, 10.144, 10.027], [1.796, 0.036, 7.577], [5.55, 1.588, 6.157], [4.544, 6.226, 8.032], [1.468, 6.961, 9.923], [3.195, 3.532, 8.124], [9.186, 6.623, 9.653], [1.6, 3.296, 14.796], [1.568, 1.884, 10.928], [3.783, 0.997, 17.855], [1.057, 1.199, 8.472], [6.973, 10.341, 8.483], [4.412, 6.795, 5.147], [4.245, 4.676, 7.65], [9.366, 8.758, 5.295], [4.045, 2.17, 8.233], [3.104, 5.835, 11.506], [7.913, 9.271, 5.876], [8.308, 4.665, 6.052], [7.144, 5.593, 5.248], [2.264, 9.379, 8.623], [1.88, 3.086, 13.233], [2.872, 6.86, 5.868], [5.365, 10.351, 8.125], [3.368, 8.413, 10.845], [7.734, 9.245, 7.524], [5.212, 7.179, 12.261], [6.051, 6.814, 5.662], [9.684, 1.053, 10.172], [7.751, 3.126, 6.026], [7.381, 9.656, 11.524], [6.47, 1.268, 16.98], [0.341, 2.442, 15.384], [0.356, 10.375, 14.582], [1.903, 3.441, 7.112], [7.451, 5.378, 11.282], [0.908, 4.65, 6.589], [0.818, 4.507, 11.243], [5.649, 6.339, 13.588], [0.64, 10.018, 6.606], [0.274, 8.526, 6.115], [4.538, 0.976, 7.275], [0.762, 0.787, 10.043], [1.712, 7.989, 5.477], [7.855, 2.656, 10.974], [6.653, 4.204, 21.232], [2.051, 5.927, 23.032], [7.984, 2.587, 20.81], [10.024, 2.431, 22.825], [6.753, 9.533, 19.308], [2.052, 9.427, 23.034], [0.331, 3.787, 19.372], [2.312, 5.869, 20.826], [7.34, 4.141, 18.606], [7.84, 5.947, 20.576], [0.963, 5.988, 19.247], [3.518, 9.426, 24.432], [6.182, 0.683, 23.33], [7.298, 2.434, 23.032], [4.77, 5.932, 22.848], [6.182, 7.681, 23.33], [7.189, 2.753, 13.461], [4.813, 0.68, 24.804], [1.303, 4.827, 15.114], [7.628, 4.183, 24.849], [8.033, 9.327, 20.911], [1.857, 4.22, 17.776], [9.112, 4.376, 20.535], [7.295, 9.432, 23.035], [2.551, 9.042, 15.875], [3.518, 2.425, 24.432], [8.775, 2.431, 24.413], [10.067, 7.681, 24.779], [7.626, 0.684, 24.848], [10.023, 5.93, 22.825], [3.517, 5.926, 24.43], [4.77, 9.431, 22.849], [3.602, 7.498, 20.537], [0.434, 0.513, 19.19], [2.37, 7.675, 24.848], [9.473, 9.629, 19.533], [2.37, 4.176, 24.848], [4.813, 7.677, 24.805], [0.938, 0.676, 23.313], [8.642, 6.507, 18.681], [10.45, 7.777, 19.401], [0.938, 4.176, 23.31], [1.263, 0.421, 21.086], [2.369, 0.676, 24.853], [5.384, 4.159, 19.547], [8.775, 5.93, 24.412], [0.861, 5.702, 16.816], [3.661, 4.599, 20.251], [10.068, 4.178, 24.781], [6.595, 7.798, 21.238], [10.065, 0.681, 24.78], [4.813, 4.18, 24.806], [0.497, 7.449, 14.59], [4.771, 2.433, 22.849], [4.313, 9.944, 19.99], [5.02, 9.159, 15.0], [2.579, 9.363, 20.832], [1.169, 4.222, 21.176], [2.052, 2.425, 23.034], [5.295, 8.024, 19.648], [0.937, 7.677, 23.31], [8.774, 9.43, 24.412], [5.555, 0.601, 18.692], [7.297, 5.931, 23.033], [9.073, 7.509, 20.913], [6.735, 6.227, 16.758], [7.628, 7.681, 24.847], [6.182, 4.182, 23.331], [10.023, 9.431, 22.825], [2.876, 2.683, 15.616], [9.582, 2.054, 19.604], [7.69, 0.708, 21.39], [7.599, 3.759, 16.034], [4.649, 6.596, 14.816], [7.079, 2.111, 15.434], [10.004, 2.437, 12.399], [1.189, 7.737, 21.195], [4.882, 10.382, 13.732], [3.039, 2.692, 17.489], [3.98, 7.73, 16.198], [5.992, 6.102, 19.502], [1.586, 2.131, 18.832], [9.013, 7.055, 14.276], [2.738, 6.602, 16.873], [9.234, 5.955, 15.722], [0.106, 0.223, 17.009], [3.263, 0.017, 13.24], [9.453, 6.587, 12.485], [4.613, 3.594, 17.772], [1.527, 9.226, 19.117], [4.916, 8.279, 17.67], [0.206, 7.767, 17.252], [5.277, 3.156, 11.212], [5.978, 9.84, 12.338], [0.73, 8.893, 15.738], [8.371, 0.242, 12.224], [9.875, 4.481, 17.638], [6.665, 3.738, 11.997], [5.379, 1.413, 14.528], [5.662, 4.789, 13.247], [6.136, 2.143, 19.788], [8.009, 5.225, 17.335]]}, "structure_after_r2SCAN": {"cell_angstrom": [10.5, 10.5, 30.0], "elements": "O Si Si Si O O O Si O O O O O O O Si O O Si Si O O Si O O Si O O Si O Si O Si O Si O O O Si O O O O O Si Si O O O Si O O O O Si O O Si O O O O O Si O Si O Si Si Si O O O O Hf O O O Hf Hf O Hf O Hf Hf O O Hf O O O O Hf O O O O Hf Hf O O O Hf O O Hf O O O O Hf O Hf Hf O O Hf Hf Hf O O O O O O O O O Hf O O Hf Hf Hf Hf O O O O Hf O O O O O O Nb O O W Nb Nb O O W O O O O O O O O O O O Nb O O W O O O W", "tags": "000101011001010100111011011100010111100000010000100101010111101011000101121212111112222212121112122222221121222112121211212212111121221211222111111111111111111111111111111111", "positions_angstrom": [[7.743, 0.365, 5.481], [9.655, 6.299, 8.1], [7.18, 1.645, 6.356], [8.494, 6.713, 11.115], [1.966, 5.513, 5.683], [2.607, 4.306, 9.452], [10.245, 7.582, 7.315], [1.962, 8.583, 10.003], [0.967, 9.757, 10.604], [6.762, 8.245, 5.287], [7.498, 1.3, 7.934], [8.58, 1.224, 15.309], [8.402, 5.485, 7.449], [7.207, 6.955, 13.91], [0.429, 5.288, 8.022], [8.902, 1.659, 11.451], [3.124, 0.401, 6.708], [3.268, 7.054, 7.445], [10.184, 1.154, 15.522], [1.933, 5.428, 10.428], [4.758, 6.565, 9.605], [9.973, 4.476, 5.73], [4.129, 7.021, 11.042], [8.826, 8.838, 14.819], [5.882, 6.712, 7.274], [0.915, 3.068, 11.884], [7.812, 8.182, 11.388], [7.145, 10.188, 10.022], [1.796, 0.036, 7.577], [5.55, 1.588, 6.157], [4.544, 6.226, 8.032], [1.461, 6.982, 9.906], [3.195, 3.532, 8.124], [9.192, 6.667, 9.64], [1.537, 3.452, 14.752], [1.539, 1.914, 10.926], [3.683, 1.17, 17.798], [1.057, 1.199, 8.472], [6.973, 10.341, 8.483], [4.412, 6.795, 5.147], [4.245, 4.676, 7.65], [9.366, 8.758, 5.295], [4.045, 2.17, 8.233], [3.093, 5.857, 11.493], [7.913, 9.271, 5.876], [8.308, 4.665, 6.052], [7.144, 5.593, 5.248], [2.264, 9.379, 8.623], [1.821, 3.193, 13.196], [2.872, 6.86, 5.868], [5.365, 10.351, 8.125], [3.346, 8.438, 10.844], [7.734, 9.245, 7.524], [5.21, 7.228, 12.215], [6.051, 6.814, 5.662], [9.666, 1.094, 10.15], [7.751, 3.126, 6.026], [7.367, 9.72, 11.524], [6.386, 1.432, 16.93], [0.252, 2.632, 15.336], [0.342, 10.583, 14.496], [1.903, 3.441, 7.112], [7.464, 5.45, 11.256], [0.908, 4.65, 6.589], [0.781, 4.547, 11.179], [5.668, 6.46, 13.576], [0.64, 10.018, 6.606], [0.274, 8.526, 6.115], [4.538, 0.976, 7.275], [0.742, 0.81, 10.044], [1.712, 7.989, 5.477], [7.786, 2.692, 10.925], [6.548, 4.428, 21.152], [1.898, 6.146, 22.945], [7.888, 2.803, 20.733], [9.872, 2.651, 22.738], [6.648, 9.749, 19.252], [1.899, 9.647, 22.948], [0.246, 3.979, 19.316], [2.21, 6.098, 20.758], [7.262, 4.321, 18.562], [7.748, 6.152, 20.514], [0.903, 6.207, 19.16], [3.365, 9.646, 24.345], [6.029, 0.903, 23.243], [7.145, 2.654, 22.946], [4.617, 6.152, 22.761], [6.029, 7.901, 23.244], [7.228, 2.84, 13.426], [4.66, 0.9, 24.718], [1.264, 4.992, 15.054], [7.475, 4.403, 24.762], [7.94, 9.539, 20.839], [1.789, 4.405, 17.715], [9.024, 4.587, 20.47], [7.142, 9.652, 22.948], [2.486, 9.174, 15.768], [3.365, 2.645, 24.345], [8.622, 2.651, 24.326], [9.914, 7.901, 24.693], [7.474, 0.904, 24.761], [9.87, 6.15, 22.738], [3.364, 6.146, 24.343], [4.617, 9.651, 22.762], [3.497, 7.715, 20.47], [0.33, 0.717, 19.117], [2.217, 7.895, 24.761], [9.369, 9.828, 19.442], [2.217, 4.396, 24.761], [4.66, 7.897, 24.718], [0.785, 0.896, 23.226], [8.571, 6.687, 18.6], [10.354, 7.984, 19.315], [0.785, 4.396, 23.223], [1.143, 0.634, 21.006], [2.216, 0.896, 24.766], [5.281, 4.379, 19.476], [8.622, 6.15, 24.326], [0.826, 5.889, 16.747], [3.549, 4.831, 20.138], [9.915, 4.398, 24.694], [6.488, 8.011, 21.16], [9.912, 0.901, 24.694], [4.66, 4.4, 24.719], [0.481, 7.573, 14.511], [4.618, 2.653, 22.762], [4.209, 10.144, 19.924], [4.939, 9.325, 14.924], [2.468, 9.571, 20.766], [1.086, 4.437, 21.096], [1.9, 2.645, 22.947], [5.197, 8.231, 19.582], [0.784, 7.897, 23.223], [8.621, 9.65, 24.326], [5.451, 0.807, 18.648], [7.144, 6.151, 22.946], [8.974, 7.723, 20.825], [6.703, 6.381, 16.667], [7.475, 7.9, 24.76], [6.029, 4.402, 23.244], [9.87, 9.651, 22.738], [2.802, 2.834, 15.574], [9.483, 2.264, 19.52], [7.648, 0.926, 21.311], [7.576, 3.889, 16.004], [4.63, 6.745, 14.765], [7.043, 2.253, 15.401], [9.951, 2.518, 12.347], [1.071, 7.953, 21.114], [4.836, 10.545, 13.656], [2.96, 2.872, 17.444], [3.938, 7.892, 16.127], [5.907, 6.313, 19.412], [1.498, 2.324, 18.775], [9.02, 7.218, 14.234], [2.711, 6.757, 16.816], [9.184, 6.106, 15.661], [0.064, 0.384, 16.925], [3.229, 0.182, 13.128], [9.475, 6.674, 12.452], [4.542, 3.771, 17.706], [1.434, 9.44, 19.049], [4.855, 8.468, 17.592], [0.163, 7.957, 17.163], [5.233, 3.282, 11.268], [5.954, 9.928, 12.306], [0.661, 9.07, 15.637], [8.358, 0.31, 12.212], [9.822, 4.676, 17.572], [6.672, 3.827, 11.988], [5.34, 1.571, 14.451], [5.763, 4.897, 13.3], [6.02, 2.349, 19.744], [7.959, 5.381, 17.289]]}, "run_times": ["melt and quench of 2 cells with the learned potential PET-MAD, 64 runs (174 atoms): 2,181 to 5,642 s each on 4 vCPUs (AMD EPYC, Intel Xeon).", "r²SCAN relaxation, 128 runs (174 atoms): 111 to 949 s each on 16 vCPUs (AMD EPYC, Intel Xeon).", "HSE06 single point, 4 runs (174 atoms): 442 to 530 s each on 16 vCPUs (AMD EPYC)."]}